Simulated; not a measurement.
{"formula": "RbCuHF6", "space_group": "P1", "property": "magnetic ground state among collinear orders", "method": {"name": "r²SCAN", "program": "dft", "known_error": "On insulators without a U in our tests, it told rightly whether a magnet has a net moment or is an antiferromagnet in 124 of 135, missed measured ordered moments by 0.4 μB on average, and gave an order to 9 of 22 that really have none. Its competing phases and elements may have used any of our builds. Put on one zero, their energies agreed within 0.13 meV per atom in nine of ten, but about one magnetic run in fifty ended in another state."}, "notes": ["The moments are spins alone, and a site's is that within a sphere whose radius is about 0.4 of its atom's shortest bond.", "A label such as F3 counts that element's sites, in the structure's order."], "caution": "Some of these results are doubtful; see the notes after them.", "values": {"magnetic_order": "antiferromagnetic", "kind_of_order_is_decided_in_this_method": true, "net_moment_μB_per_formula_unit": 0.0, "site_moments_μB": {"Cu": [0.5, -0.5], "F3": [0.35, -0.35], "F6": [0.04, -0.04]}, "list_of_orders": [{"order": "the ground state's order (spins opposed in all of the Cu–Cu pairs at 4.71 Å, all at 5.45 Å and none at 5.84 Å)", "energy_meV_per_magnetic_atom": -0.9}, {"order": "spins opposed in all of the Cu–Cu pairs at 4.71 Å, half at 5.45 Å and all at 5.84 Å", "energy_meV_per_magnetic_atom": -0.8}, {"order": "spins opposed in all of the Cu–Cu pairs at 4.71 Å, half at 5.45 Å and none at 5.84 Å", "energy_meV_per_magnetic_atom": -0.6}, {"order": "spins opposed in all of the Cu–Cu pairs at 4.71 Å, none at 5.45 Å and all at 5.84 Å", "energy_meV_per_magnetic_atom": -0.4}, {"order": "parallel spins", "energy_meV_per_magnetic_atom": 0}]}, "structure": {"cell": {"a": 4.711, "b": 5.453, "c": 5.84, "alpha": 85.18, "beta": 61.02, "gamma": 86.07}, "sites": [["Rb", "1a", 0, 0, 0], ["Cu", "1a", 0.4171, 0.4602, 0.3795], ["H", "1a", 0.7199, 0.5545, 0.636], ["F", "1a", 0.0015, 0.4285, 0.6283], ["F", "1a", 0.3227, 0.7502, 0.2752], ["F", "1a", 0.3827, 0.2891, 0.1309], ["F", "1a", 0.5174, 0.183, 0.5053], ["F", "1a", 0.5225, 0.6392, 0.6479], ["F", "1a", 0.8295, 0.502, 0.1603]], "relaxed_in": "r²SCAN", "starting_structure": "a calculated one from the Alexandria database"}, "ground_state": {"method": "r²SCAN", "program": "dft", "energy_above_hull_meV_per_atom": 39}, "notes_on_the_results": {"notes": ["By their coarse meshes of k-points, the list's energies can be several meV off.", "The lowest orders that were compared lie within 1 meV per magnetic atom of each other, so in this method the crystal would order only below about 10 K, if at all, unless other pairs of spins couple more strongly.", "The crystal's relaxation moved far from the starting structure.", "Spins are opposed in all of the Cu–Cu pairs at 4.71 Å and in all at 5.45 Å. The spins form alternating (110) layers, 3.3 Å apart.", "This is the lowest state found from 13 collinear starts. The list's distances and energies, per Cu, are from rougher runs with fewer k-points, on the structure relaxed from parallel spins. With the full k-points, and relaxed only where that promised a gain, this state lies 0.9 meV per Cu below parallel spins. Relaxing this order promised next to no gain, so its structure is the one to which the parallel start relaxed. The list leaves out further states, from −0.4 up.", "Without a U, the gap in r²SCAN of a compound with moments on an open d shell can be several times too narrow."]}}